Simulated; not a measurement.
{"material": "amorphous Be₀.₉Ca₀.₁O₁ on 4H-SiC", "family": "amorphous insulators on GaN and silicon carbide", "design": {"channel": "4H-SiC", "host": "Be", "guest": "Ca", "share": 0.1, "nitrogen": 0}, "what": "one periodic stack of amorphous Be₀.₉Ca₀.₁O₁ and 4H-SiC(0001), with two interfaces", "formula": "Be62Ca7C120H24O81Si120", "method": "Quenched from the melt with the learned potential PET-MAD, and partly relaxed in r²SCAN with the channel's inner planes held. The barriers use this stack's line-up, HSE06 edges for the channel, and dielectric-dependent PBE0 edges for the vibrating glass. The channel is two mirrored halves, whose backs are capped with hydrogen and face each other across a gap.", "check_against_measurements": {"summary": "Barriers for holes were compared with 18 photoemission values from three groups, mostly of simple oxides on GaN. A change of insulator within one group's values was 0.63 eV off, against 1.03 eV for predicting no change, but among the metal oxides alone it was hardly better than predicting no change. Barriers for electrons failed the same check (1.6 eV off, no better than no change), and oxynitrides, the interface's own dipole and the other properties are unchecked.", "properties": {"barrier for holes": {"bar": "missed, with an error in a change of 0.63 eV, where 0.5 was allowed and predicting no change gives 1.03", "least_change_taken_as_resolved": "0.65 eV"}}, "failed": {"barrier for electrons": "an error in a change of 1.63 eV, against a bar of 0.50 and 1.60 for predicting no change"}}, "known_limit": "Against 12 measured cases on GaN and SiC, ten of this method's conduction edges were within about 0.8 eV, as often high as low. MgO's was about 3 eV too low, and that of an oxide of Al and Ti 1.5 eV too high. So a change in the barrier for electrons between insulators was no better than predicting none.", "caveats": ["By our own rule, a cell is partly crystallised if its cations' strongest Bragg peak is over half a perfect crystal's. Glassy ones have 0.15 to 0.4 of it, and some lie between.", "The hybrid's gaps of these glasses can miss those of real films by about 2 eV either way. Silica's is 9.9 eV against a measured 8.9 (Afanas'ev and Stesmans, 2000), and MgO's barriers on GaN are 2.3 eV for holes and 0.1 for electrons, against a measured 1.2 and 2.8 (Supardan and colleagues, 2019)."], "quench_ps": 13.8, "partly_crystallised": false, "strongest_bragg_peak_of_the_cations": 0.121, "barriers_ev": {"electrons": 1.805, "holes": 2.789}, "r2scan_gap_at_one_k_point_ev": 3.019, "largest_force_left_ev_angstrom": 0.139, "structure_from_learned_potential": {"lattice_angstrom": [[9.228, 5.328, 0.0], [-9.228, 5.328, 0.0], [0.0, 0.0, 44.434]], "sites_fractional": [["Si", 0.0011, 0.501, 0.6174], ["Si", 0.1755, 0.8416, 0.6183], ["Si", 0.0038, 0.0088, 0.6164], ["Si", 0.1646, 0.3345, 0.6146], ["Si", 0.335, 0.6691, 0.6148], ["Si", 0.3309, 0.1717, 0.6177], ["Si", 0.5013, 0.506, 0.6182], ["Si", 0.6708, 0.8427, 0.6153], ["Si", 0.5018, 0.999, 0.6168], ["Si", 0.659, 0.3317, 0.6195], ["Si", 0.8379, 0.6827, 0.6196], ["Si", 0.8317, 0.1697, 0.6159], ["C", 0.1674, 0.6701, 0.6031], ["C", 0.3381, 0.0071, 0.6034], ["C", 0.168, 0.1705, 0.6018], ["C", 0.3345, 0.5021, 0.6027], ["C", 0.5011, 0.8346, 0.6013], ["C", 0.4987, 0.3385, 0.6039], ["C", 0.6679, 0.6716, 0.6036], ["C", 0.837, 0.0055, 0.6013], ["C", 0.6644, 0.1696, 0.6028], ["C", 0.8317, 0.5048, 0.6067], ["C", 0.0068, 0.8408, 0.6038], ["C", 0.9988, 0.3357, 0.6017], ["Si", 0.1664, 0.6674, 0.5603], ["Si", 0.3342, 0.0014, 0.5606], ["Si", 0.1667, 0.1667, 0.5597], ["Si", 0.334, 0.5004, 0.5599], ["Si", 0.5003, 0.8337, 0.5594], ["Si", 0.4999, 0.3342, 0.5608], ["Si", 0.6669, 0.6671, 0.5606], ["Si", 0.8341, 0.0009, 0.5596], ["Si", 0.6657, 0.1673, 0.5604], ["Si", 0.8326, 0.5009, 0.5616], ["Si", 0.0013, 0.8344, 0.5608], ["Si", 0.9994, 0.3335, 0.5597], ["C", 0.1667, 0.5, 0.546], ["C", 0.3333, 0.8333, 0.546], ["C", 0.1667, 1.0, 0.546], ["C", 0.3333, 0.3333, 0.546], ["C", 0.5, 0.6667, 0.546], ["C", 0.5, 0.1667, 0.546], ["C", 0.6667, 0.5, 0.546], ["C", 0.8333, 0.8333, 0.546], ["C", 0.6667, 1.0, 0.546], ["C", 0.8333, 0.3333, 0.546], ["C", 0.0, 0.6667, 0.546], ["C", 0.0, 0.1667, 0.546], ["Si", 0.1667, 0.5, 0.5034], ["Si", 0.3333, 0.8333, 0.5034], ["Si", 0.1667, 1.0, 0.5034], ["Si", 0.3333, 0.3333, 0.5034], ["Si", 0.5, 0.6667, 0.5034], ["Si", 0.5, 0.1667, 0.5034], ["Si", 0.6667, 0.5, 0.5034], ["Si", 0.8333, 0.8333, 0.5034], ["Si", 0.6667, 1.0, 0.5034], ["Si", 0.8333, 0.3333, 0.5034], ["Si", 0.0, 0.6667, 0.5034], ["Si", 0.0, 0.1667, 0.5034], ["C", 0.1667, 0.6667, 0.4892], ["C", 0.3333, 0.0, 0.4892], ["C", 0.1667, 0.1667, 0.4892], ["C", 0.3333, 0.5, 0.4892], ["C", 0.5, 0.8333, 0.4892], ["C", 0.5, 0.3333, 0.4892], ["C", 0.6667, 0.6667, 0.4892], ["C", 0.8333, 0.0, 0.4892], ["C", 0.6667, 0.1667, 0.4892], ["C", 0.8333, 0.5, 0.4892], ["C", 0.0, 0.8333, 0.4892], ["C", 0.0, 0.3333, 0.4892], ["Si", 0.1667, 0.6667, 0.4467], ["Si", 0.3333, 0.0, 0.4467], ["Si", 0.1667, 0.1667, 0.4467], ["Si", 0.3333, 0.5, 0.4467], ["Si", 0.5, 0.8333, 0.4467], ["Si", 0.5, 0.3333, 0.4467], ["Si", 0.6667, 0.6667, 0.4467], ["Si", 0.8333, 0.0, 0.4467], ["Si", 0.6667, 0.1667, 0.4467], ["Si", 0.8333, 0.5, 0.4467], ["Si", 0.0, 0.8333, 0.4467], ["Si", 0.0, 0.3333, 0.4467], ["C", 1.0, 0.5, 0.4327], ["C", 0.1667, 0.8333, 0.4327], ["C", 0.0, 0.0, 0.4327], ["C", 0.1667, 0.3333, 0.4327], ["C", 0.3333, 0.6667, 0.4327], ["C", 0.3333, 0.1667, 0.4327], ["C", 0.5, 0.5, 0.4327], ["C", 0.6667, 0.8333, 0.4327], ["C", 0.5, 1.0, 0.4327], ["C", 0.6667, 0.3333, 0.4327], ["C", 0.8333, 0.6667, 0.4327], ["C", 0.8333, 0.1667, 0.4327], ["Si", 1.0, 0.5, 0.3901], ["Si", 0.1667, 0.8333, 0.3901], ["Si", 0.0, 0.0, 0.3901], ["Si", 0.1667, 0.3333, 0.3901], ["Si", 0.3333, 0.6667, 0.3901], ["Si", 0.3333, 0.1667, 0.3901], ["Si", 0.5, 0.5, 0.3901], ["Si", 0.6667, 0.8333, 0.3901], ["Si", 0.5, 1.0, 0.3901], ["Si", 0.6667, 0.3333, 0.3901], ["Si", 0.8333, 0.6667, 0.3901], ["Si", 0.8333, 0.1667, 0.3901], ["C", 0.1667, 0.6667, 0.3759], ["C", 0.3333, 0.0, 0.3759], ["C", 0.1667, 0.1667, 0.3759], ["C", 0.3333, 0.5, 0.3759], ["C", 0.5, 0.8333, 0.3759], ["C", 0.5, 0.3333, 0.3759], ["C", 0.6667, 0.6667, 0.3759], ["C", 0.8333, 0.0, 0.3759], ["C", 0.6667, 0.1667, 0.3759], ["C", 0.8333, 0.5, 0.3759], ["C", 0.0, 0.8333, 0.3759], ["C", 0.0, 0.3333, 0.3759], ["H", 0.1667, 0.6667, 0.3518], ["H", 0.3333, 0.0, 0.3518], ["H", 0.1667, 0.1667, 0.3518], ["H", 0.3333, 0.5, 0.3518], ["H", 0.5, 0.8333, 0.3518], ["H", 0.5, 0.3333, 0.3518], ["H", 0.6667, 0.6667, 0.3518], ["H", 0.8333, 0.0, 0.3518], ["H", 0.6667, 0.1667, 0.3518], ["H", 0.8333, 0.5, 0.3518], ["H", 0.0, 0.8333, 0.3518], ["H", 0.0, 0.3333, 0.3518], ["Si", 1.0, 0.4983, 0.9991], ["Si", 0.1693, 0.8355, 0.9992], ["Si", 0.0039, 0.0083, 0.998], ["Si", 0.1666, 0.3346, 0.0002], ["Si", 0.3295, 0.6642, 0.0018], ["Si", 0.3388, 0.1726, 0.9996], ["Si", 0.5043, 0.502, 0.001], ["Si", 0.6683, 0.8325, 0.0021], ["Si", 0.498, 0.996, 0.9991], ["Si", 0.6672, 0.3355, 0.9987], ["Si", 0.8345, 0.6703, 0.0009], ["Si", 0.8347, 0.1638, 0.0009], ["C", 0.1639, 0.6672, 0.0146], ["C", 0.335, 0.0023, 0.0134], ["C", 0.1702, 0.1697, 0.0136], ["C", 0.3346, 0.4997, 0.0139], ["C", 0.4995, 0.832, 0.0144], ["C", 0.5032, 0.3358, 0.0148], ["C", 0.6678, 0.6675, 0.0157], ["C", 0.8351, 0.9994, 0.0149], ["C", 0.666, 0.1658, 0.0124], ["C", 0.8347, 0.5012, 0.0131], ["C", 0.0036, 0.8388, 0.0124], ["C", 0.9991, 0.3324, 0.0146], ["Si", 0.1656, 0.6668, 0.0568], ["Si", 0.3336, 0.0004, 0.0563], ["Si", 0.1672, 0.1671, 0.0563], ["Si", 0.3334, 0.4996, 0.0567], ["Si", 0.4998, 0.8333, 0.0569], ["Si", 0.5006, 0.3337, 0.0568], ["Si", 0.6667, 0.6666, 0.0574], ["Si", 0.8342, 0.0001, 0.057], ["Si", 0.6662, 0.1665, 0.0561], ["Si", 0.8336, 0.5, 0.0562], ["Si", 0.0011, 0.8348, 0.056], ["Si", 0.9997, 0.3331, 0.0568], ["C", 0.1667, 0.5, 0.0707], ["C", 0.3333, 0.8333, 0.0707], ["C", 0.1667, 1.0, 0.0707], ["C", 0.3333, 0.3333, 0.0707], ["C", 0.5, 0.6667, 0.0707], ["C", 0.5, 0.1667, 0.0707], ["C", 0.6667, 0.5, 0.0707], ["C", 0.8333, 0.8333, 0.0707], ["C", 0.6667, 1.0, 0.0707], ["C", 0.8333, 0.3333, 0.0707], ["C", 0.0, 0.6667, 0.0707], ["C", 0.0, 0.1667, 0.0707], ["Si", 0.1667, 0.5, 0.1133], ["Si", 0.3333, 0.8333, 0.1133], ["Si", 0.1667, 1.0, 0.1133], ["Si", 0.3333, 0.3333, 0.1133], ["Si", 0.5, 0.6667, 0.1133], ["Si", 0.5, 0.1667, 0.1133], ["Si", 0.6667, 0.5, 0.1133], ["Si", 0.8333, 0.8333, 0.1133], ["Si", 0.6667, 1.0, 0.1133], ["Si", 0.8333, 0.3333, 0.1133], ["Si", 0.0, 0.6667, 0.1133], ["Si", 0.0, 0.1667, 0.1133], ["C", 0.1667, 0.6667, 0.1275], ["C", 0.3333, 0.0, 0.1275], ["C", 0.1667, 0.1667, 0.1275], ["C", 0.3333, 0.5, 0.1275], ["C", 0.5, 0.8333, 0.1275], ["C", 0.5, 0.3333, 0.1275], ["C", 0.6667, 0.6667, 0.1275], ["C", 0.8333, 0.0, 0.1275], ["C", 0.6667, 0.1667, 0.1275], ["C", 0.8333, 0.5, 0.1275], ["C", 0.0, 0.8333, 0.1275], ["C", 0.0, 0.3333, 0.1275], ["Si", 0.1667, 0.6667, 0.17], ["Si", 0.3333, 0.0, 0.17], ["Si", 0.1667, 0.1667, 0.17], ["Si", 0.3333, 0.5, 0.17], ["Si", 0.5, 0.8333, 0.17], ["Si", 0.5, 0.3333, 0.17], ["Si", 0.6667, 0.6667, 0.17], ["Si", 0.8333, 0.0, 0.17], ["Si", 0.6667, 0.1667, 0.17], ["Si", 0.8333, 0.5, 0.17], ["Si", 0.0, 0.8333, 0.17], ["Si", 0.0, 0.3333, 0.17], ["C", 1.0, 0.5, 0.184], ["C", 0.1667, 0.8333, 0.184], ["C", 0.0, 0.0, 0.184], ["C", 0.1667, 0.3333, 0.184], ["C", 0.3333, 0.6667, 0.184], ["C", 0.3333, 0.1667, 0.184], ["C", 0.5, 0.5, 0.184], ["C", 0.6667, 0.8333, 0.184], ["C", 0.5, 1.0, 0.184], ["C", 0.6667, 0.3333, 0.184], ["C", 0.8333, 0.6667, 0.184], ["C", 0.8333, 0.1667, 0.184], ["Si", 1.0, 0.5, 0.2267], ["Si", 0.1667, 0.8333, 0.2267], ["Si", 0.0, 0.0, 0.2267], ["Si", 0.1667, 0.3333, 0.2267], ["Si", 0.3333, 0.6667, 0.2267], ["Si", 0.3333, 0.1667, 0.2267], ["Si", 0.5, 0.5, 0.2267], ["Si", 0.6667, 0.8333, 0.2267], ["Si", 0.5, 1.0, 0.2267], ["Si", 0.6667, 0.3333, 0.2267], ["Si", 0.8333, 0.6667, 0.2267], ["Si", 0.8333, 0.1667, 0.2267], ["C", 0.1667, 0.6667, 0.2409], ["C", 0.3333, 0.0, 0.2409], ["C", 0.1667, 0.1667, 0.2409], ["C", 0.3333, 0.5, 0.2409], ["C", 0.5, 0.8333, 0.2409], ["C", 0.5, 0.3333, 0.2409], ["C", 0.6667, 0.6667, 0.2409], ["C", 0.8333, 0.0, 0.2409], ["C", 0.6667, 0.1667, 0.2409], ["C", 0.8333, 0.5, 0.2409], ["C", 0.0, 0.8333, 0.2409], ["C", 0.0, 0.3333, 0.2409], ["H", 0.1667, 0.6667, 0.2649], ["H", 0.3333, 0.0, 0.2649], ["H", 0.1667, 0.1667, 0.2649], ["H", 0.3333, 0.5, 0.2649], ["H", 0.5, 0.8333, 0.2649], ["H", 0.5, 0.3333, 0.2649], ["H", 0.6667, 0.6667, 0.2649], ["H", 0.8333, 0.0, 0.2649], ["H", 0.6667, 0.1667, 0.2649], ["H", 0.8333, 0.5, 0.2649], ["H", 0.0, 0.8333, 0.2649], ["H", 0.0, 0.3333, 0.2649], ["Be", 0.003, 0.7599, 0.8837], ["Ca", 0.643, 0.8377, 0.8799], ["Ca", 0.818, 0.3253, 0.6882], ["Be", 0.2395, 0.0386, 0.8763], ["Be", 0.9346, 0.5696, 0.8581], ["O", 0.5002, 0.5235, 0.6564], ["Be", 0.872, 0.0734, 0.8302], ["Be", 0.3538, 0.1681, 0.9288], ["O", 0.7173, 0.3015, 0.7911], ["Be", 0.1957, 0.9723, 0.7518], ["Ca", 0.8212, 0.2971, 0.9286], ["Be", 0.0319, 0.1862, 0.9471], ["O", 0.0362, 0.9125, 0.765], ["O", 0.0885, 0.6942, 0.8654], ["Be", 0.2297, 0.7807, 0.7932], ["Be", 0.1535, 0.3462, 0.7207], ["O", 0.8163, 0.2396, 0.8774], ["O", 0.6689, 0.9918, 0.9198], ["Be", 0.9973, 0.584, 0.8018], ["O", 0.3641, 0.2004, 0.9633], ["O", 0.0044, 0.0255, 0.6538], ["O", 0.914, 0.463, 0.8327], ["O", 0.8244, 0.5957, 0.8756], ["Be", 0.9248, 0.9165, 0.8538], ["O", 0.2851, 0.8905, 0.7635], ["Be", 0.1951, 0.1197, 0.72], ["O", 0.1898, 0.8396, 0.9618], ["O", 0.1523, 0.3402, 0.9632], ["Be", 0.6748, 0.0152, 0.6668], ["Be", 0.7392, 0.9847, 0.9485], ["Be", 0.9173, 0.5239, 0.7448], ["Ca", 0.3698, 0.3734, 0.7801], ["O", 0.0119, 0.4825, 0.6538], ["O", 0.5239, 0.6227, 0.7529], ["Be", 0.318, 0.6642, 0.9021], ["Be", 0.2691, 0.9387, 0.6931], ["O", 0.1893, 0.5211, 0.9153], ["Be", 0.6721, 0.3135, 0.7582], ["Be", 0.7119, 0.3729, 0.8213], ["O", 0.2811, 0.7943, 0.7005], ["O", 0.7022, 0.0624, 0.702], ["Be", 0.4501, 0.634, 0.6698], ["Be", 0.1492, 0.1845, 0.6686], ["Be", 0.9337, 0.9768, 0.7719], ["Be", 0.1935, 0.5295, 0.7635], ["Be", 0.7647, 0.8226, 0.8126], ["O", 0.4305, 0.0751, 0.6971], ["O", 0.0106, 0.0381, 0.9617], ["O", 0.5589, 0.5177, 0.8704], ["O", 0.7769, 0.7282, 0.784], ["O", 0.0232, 0.6155, 0.7213], ["O", 0.6746, 0.8283, 0.9646], ["Be", 0.1402, 0.8376, 0.8433], ["Be", 0.1154, 0.4346, 0.6677], ["O", 0.2511, 0.0293, 0.9125], ["O", 0.1571, 0.328, 0.6517], ["O", 0.0642, 0.9132, 0.8633], ["Be", 0.8429, 0.8865, 0.6655], ["Be", 0.6654, 0.733, 0.7016], ["Be", 0.5568, 0.0435, 0.7174], ["Be", 0.2131, 0.337, 0.8528], ["Be", 0.4827, 0.0032, 0.7638], ["Be", 0.9643, 0.7684, 0.783], ["O", 0.3251, 0.4437, 0.8303], ["O", 0.8687, 0.0427, 0.75], ["Be", 0.8637, 0.7265, 0.9324], ["O", 0.6027, 0.2168, 0.8406], ["Be", 0.5236, 0.3595, 0.9496], ["O", 0.5085, 0.7024, 0.6997], ["O", 0.343, 0.6714, 0.6526], ["O", 0.658, 0.3395, 0.9618], ["Be", 0.5617, 0.4681, 0.6859], ["Be", 0.1649, 0.6167, 0.7125], ["Be", 0.706, 0.5977, 0.8467], ["Be", 0.1658, 0.3746, 0.9041], ["O", 0.6912, 0.8713, 0.6521], ["O", 0.6054, 0.7936, 0.8041], ["O", 0.6272, 0.3129, 0.6562], ["O", 0.8191, 0.3636, 0.7387], ["O", 0.3691, 0.8126, 0.9179], ["O", 0.4981, 0.8966, 0.7385], ["Be", 0.4215, 0.3401, 0.8851], ["O", 0.9042, 0.9857, 0.8076], ["Be", 0.4363, 0.1411, 0.8486], ["Be", 0.3162, 0.8024, 0.9512], ["O", 0.3149, 0.9686, 0.8516], ["Be", 0.4569, 0.7106, 0.7326], ["Be", 0.7966, 0.0015, 0.719], ["O", 0.8452, 0.732, 0.655], ["Be", 0.659, 0.6689, 0.9518], ["O", 0.5509, 0.1552, 0.7447], ["O", 0.1604, 0.3728, 0.7563], ["O", 0.1595, 0.9624, 0.712], ["Be", 0.3416, 0.8173, 0.6667], ["Be", 0.5194, 0.8707, 0.8071], ["Be", 0.1494, 0.895, 0.9314], ["O", 0.8105, 0.8781, 0.7011], ["O", 0.3025, 0.6555, 0.9654], ["O", 0.6764, 0.5937, 0.707], ["O", 0.5294, 0.5108, 0.9638], ["O", 0.8349, 0.1426, 0.9637], ["O", 0.3541, 0.7976, 0.8174], ["O", 0.5051, 0.9662, 0.6533], ["O", 0.5695, 0.9706, 0.8552], ["O", 0.4775, 0.3147, 0.9161], ["O", 0.0076, 0.4853, 0.9624], ["Be", 0.6027, 0.5404, 0.7383], ["Be", 0.6263, 0.7181, 0.7776], ["O", 0.8186, 0.1785, 0.8225], ["O", 0.3514, 0.2017, 0.8637], ["Be", 0.6747, 0.1357, 0.8587], ["O", 0.1358, 0.4572, 0.701], ["O", 0.0592, 0.3189, 0.8555], ["Ca", 0.2078, 0.5777, 0.839], ["O", 0.0201, 0.2299, 0.9136], ["Be", 0.3273, 0.8134, 0.7361], ["O", 0.6883, 0.5035, 0.8192], ["Be", 0.9414, 0.1874, 0.8812], ["Be", 0.7346, 0.5542, 0.7856], ["O", 0.2105, 0.8505, 0.6545], ["O", 0.0821, 0.7676, 0.81], ["O", 0.6163, 0.4413, 0.7611], ["Ca", 0.9511, 0.7587, 0.7024], ["O", 0.3146, 0.1791, 0.6547], ["O", 0.8885, 0.0361, 0.8638], ["Ca", 0.8978, 0.2462, 0.771], ["O", 0.4826, 0.3247, 0.7025], ["Be", 0.1613, 0.5058, 0.95], ["O", 0.9003, 0.5928, 0.7754], ["O", 0.5629, 0.0178, 0.7933], ["O", 0.8108, 0.1601, 0.6521], ["O", 0.3982, 0.6584, 0.8736], ["O", 0.1333, 0.5786, 0.7895], ["O", 0.7775, 0.7718, 0.8454], ["O", 0.7122, 0.6861, 0.9179], ["Be", 0.9096, 0.3136, 0.8457], ["Be", 0.4131, 0.5245, 0.863], ["Be", 0.6865, 0.5778, 0.8929], ["Be", 0.4118, 0.9026, 0.8455], ["Be", 0.5146, 0.9357, 0.9292], ["O", 0.2878, 0.6485, 0.741], ["O", 0.0055, 0.7852, 0.9176], ["O", 0.8159, 0.68, 0.9648], ["O", 0.4769, 0.9627, 0.9625], ["Be", 0.4417, 0.1899, 0.726], ["O", 0.2989, 0.1566, 0.7476], ["Be", 0.4612, 0.2136, 0.6758], ["O", 0.2897, 0.3773, 0.8849], ["O", 0.1487, 0.2143, 0.7037], ["Be", 0.6632, 0.1596, 0.8087]]}, "structure_after_r2scan": {"lattice_angstrom": [[9.228, 5.328, 0.0], [-9.228, 5.328, 0.0], [0.0, 0.0, 44.434]], "sites_fractional": [["Si", 0.0025, 0.4995, 0.6175], ["Si", 0.1736, 0.8384, 0.6186], ["Si", 0.0021, 0.005, 0.6158], ["Si", 0.1643, 0.3313, 0.6144], ["Si", 0.3374, 0.6677, 0.6157], ["Si", 0.3306, 0.1712, 0.617], ["Si", 0.5031, 0.5054, 0.6165], ["Si", 0.6711, 0.8402, 0.6152], ["Si", 0.5027, 0.9992, 0.618], ["Si", 0.6664, 0.3414, 0.6193], ["Si", 0.838, 0.6791, 0.6174], ["Si", 0.8308, 0.168, 0.6168], ["C", 0.1692, 0.6688, 0.6037], ["C", 0.3377, 0.0053, 0.6042], ["C", 0.167, 0.1681, 0.6012], ["C", 0.3339, 0.5002, 0.6027], ["C", 0.5018, 0.8349, 0.6018], ["C", 0.5002, 0.337, 0.6036], ["C", 0.6685, 0.6709, 0.6022], ["C", 0.8362, 0.0048, 0.6015], ["C", 0.665, 0.1716, 0.604], ["C", 0.8363, 0.5062, 0.605], ["C", 0.0073, 0.8393, 0.603], ["C", 0.9984, 0.3335, 0.602], ["Si", 0.1668, 0.667, 0.5606], ["Si", 0.3343, 0.0011, 0.5609], ["Si", 0.1663, 0.1663, 0.5594], ["Si", 0.3336, 0.5001, 0.5599], ["Si", 0.5003, 0.8336, 0.5598], ["Si", 0.5002, 0.3337, 0.5606], ["Si", 0.667, 0.6673, 0.56], ["Si", 0.834, 0.001, 0.5597], ["Si", 0.6657, 0.1676, 0.5609], ["Si", 0.8338, 0.501, 0.5612], ["Si", 0.0018, 0.8343, 0.5604], ["Si", 0.999, 0.3328, 0.5599], ["C", 0.1667, 0.5, 0.546], ["C", 0.3333, 0.8333, 0.546], ["C", 0.1667, 1.0, 0.546], ["C", 0.3333, 0.3333, 0.546], ["C", 0.5, 0.6667, 0.546], ["C", 0.5, 0.1667, 0.546], ["C", 0.6667, 0.5, 0.546], ["C", 0.8333, 0.8333, 0.546], ["C", 0.6667, 1.0, 0.546], ["C", 0.8333, 0.3333, 0.546], ["C", 0.0, 0.6667, 0.546], ["C", 0.0, 0.1667, 0.546], ["Si", 0.1667, 0.5, 0.5034], ["Si", 0.3333, 0.8333, 0.5034], ["Si", 0.1667, 1.0, 0.5034], ["Si", 0.3333, 0.3333, 0.5034], ["Si", 0.5, 0.6667, 0.5034], ["Si", 0.5, 0.1667, 0.5034], ["Si", 0.6667, 0.5, 0.5034], ["Si", 0.8333, 0.8333, 0.5034], ["Si", 0.6667, 1.0, 0.5034], ["Si", 0.8333, 0.3333, 0.5034], ["Si", 0.0, 0.6667, 0.5034], ["Si", 0.0, 0.1667, 0.5034], ["C", 0.1667, 0.6667, 0.4892], ["C", 0.3333, 0.0, 0.4892], ["C", 0.1667, 0.1667, 0.4892], ["C", 0.3333, 0.5, 0.4892], ["C", 0.5, 0.8333, 0.4892], ["C", 0.5, 0.3333, 0.4892], ["C", 0.6667, 0.6667, 0.4892], ["C", 0.8333, 0.0, 0.4892], ["C", 0.6667, 0.1667, 0.4892], ["C", 0.8333, 0.5, 0.4892], ["C", 0.0, 0.8333, 0.4892], ["C", 0.0, 0.3333, 0.4892], ["Si", 0.1667, 0.6667, 0.4467], ["Si", 0.3333, 0.0, 0.4467], ["Si", 0.1667, 0.1667, 0.4467], ["Si", 0.3333, 0.5, 0.4467], ["Si", 0.5, 0.8333, 0.4467], ["Si", 0.5, 0.3333, 0.4467], ["Si", 0.6667, 0.6667, 0.4467], ["Si", 0.8333, 0.0, 0.4467], ["Si", 0.6667, 0.1667, 0.4467], ["Si", 0.8333, 0.5, 0.4467], ["Si", 0.0, 0.8333, 0.4467], ["Si", 0.0, 0.3333, 0.4467], ["C", 1.0, 0.5, 0.4327], ["C", 0.1667, 0.8333, 0.4327], ["C", 0.0, 0.0, 0.4327], ["C", 0.1667, 0.3333, 0.4327], ["C", 0.3333, 0.6667, 0.4327], ["C", 0.3333, 0.1667, 0.4327], ["C", 0.5, 0.5, 0.4327], ["C", 0.6667, 0.8333, 0.4327], ["C", 0.5, 1.0, 0.4327], ["C", 0.6667, 0.3333, 0.4327], ["C", 0.8333, 0.6667, 0.4327], ["C", 0.8333, 0.1667, 0.4327], ["Si", 1.0, 0.5, 0.3901], ["Si", 0.1667, 0.8333, 0.3901], ["Si", 0.0, 0.0, 0.3901], ["Si", 0.1667, 0.3333, 0.3901], ["Si", 0.3333, 0.6667, 0.3901], ["Si", 0.3333, 0.1667, 0.3901], ["Si", 0.5, 0.5, 0.3901], ["Si", 0.6667, 0.8333, 0.3901], ["Si", 0.5, 1.0, 0.3901], ["Si", 0.6667, 0.3333, 0.3901], ["Si", 0.8333, 0.6667, 0.3901], ["Si", 0.8333, 0.1667, 0.3901], ["C", 0.1667, 0.6667, 0.3759], ["C", 0.3333, 0.0, 0.3759], ["C", 0.1667, 0.1667, 0.3759], ["C", 0.3333, 0.5, 0.3759], ["C", 0.5, 0.8333, 0.3759], ["C", 0.5, 0.3333, 0.3759], ["C", 0.6667, 0.6667, 0.3759], ["C", 0.8333, 0.0, 0.3759], ["C", 0.6667, 0.1667, 0.3759], ["C", 0.8333, 0.5, 0.3759], ["C", 0.0, 0.8333, 0.3759], ["C", 0.0, 0.3333, 0.3759], ["H", 0.1667, 0.6667, 0.3518], ["H", 0.3333, 0.0, 0.3518], ["H", 0.1667, 0.1667, 0.3518], ["H", 0.3333, 0.5, 0.3518], ["H", 0.5, 0.8333, 0.3518], ["H", 0.5, 0.3333, 0.3518], ["H", 0.6667, 0.6667, 0.3518], ["H", 0.8333, 0.0, 0.3518], ["H", 0.6667, 0.1667, 0.3518], ["H", 0.8333, 0.5, 0.3518], ["H", 0.0, 0.8333, 0.3518], ["H", 0.0, 0.3333, 0.3518], ["Si", 0.997, 0.4937, 0.9991], ["Si", 0.1666, 0.8304, 0.9996], ["Si", 0.0009, 0.0028, 0.9982], ["Si", 0.1631, 0.3294, 1.0], ["Si", 0.3267, 0.6591, 0.0016], ["Si", 0.3351, 0.1668, 1.0], ["Si", 0.5008, 0.4962, 0.0004], ["Si", 0.6653, 0.8273, 0.0015], ["Si", 0.4948, 0.9911, 0.9989], ["Si", 0.6647, 0.3308, 0.9983], ["Si", 0.831, 0.6652, 0.0007], ["Si", 0.8311, 0.1591, 0.0005], ["C", 0.1619, 0.663, 0.0147], ["C", 0.3325, 0.9979, 0.0135], ["C", 0.1674, 0.1655, 0.0137], ["C", 0.3321, 0.4952, 0.0136], ["C", 0.4972, 0.8276, 0.0141], ["C", 0.5005, 0.3311, 0.0145], ["C", 0.6645, 0.6627, 0.0153], ["C", 0.8321, 0.9951, 0.0146], ["C", 0.6635, 0.1618, 0.0122], ["C", 0.832, 0.4973, 0.0129], ["C", 0.0005, 0.8338, 0.0123], ["C", 0.9963, 0.328, 0.0144], ["Si", 0.1651, 0.666, 0.0567], ["Si", 0.3333, 0.9998, 0.0563], ["Si", 0.1667, 0.1665, 0.0563], ["Si", 0.3331, 0.4988, 0.0566], ["Si", 0.4994, 0.8325, 0.0567], ["Si", 0.5003, 0.3331, 0.0567], ["Si", 0.6659, 0.6658, 0.0572], ["Si", 0.8335, 0.9992, 0.0568], ["Si", 0.6657, 0.1658, 0.0559], ["Si", 0.8331, 0.4992, 0.0561], ["Si", 0.0005, 0.8339, 0.056], ["Si", 0.9991, 0.3322, 0.0566], ["C", 0.1667, 0.5, 0.0707], ["C", 0.3333, 0.8333, 0.0707], ["C", 0.1667, 1.0, 0.0707], ["C", 0.3333, 0.3333, 0.0707], ["C", 0.5, 0.6667, 0.0707], ["C", 0.5, 0.1667, 0.0707], ["C", 0.6667, 0.5, 0.0707], ["C", 0.8333, 0.8333, 0.0707], ["C", 0.6667, 1.0, 0.0707], ["C", 0.8333, 0.3333, 0.0707], ["C", 0.0, 0.6667, 0.0707], ["C", 0.0, 0.1667, 0.0707], ["Si", 0.1667, 0.5, 0.1133], ["Si", 0.3333, 0.8333, 0.1133], ["Si", 0.1667, 1.0, 0.1133], ["Si", 0.3333, 0.3333, 0.1133], ["Si", 0.5, 0.6667, 0.1133], ["Si", 0.5, 0.1667, 0.1133], ["Si", 0.6667, 0.5, 0.1133], ["Si", 0.8333, 0.8333, 0.1133], ["Si", 0.6667, 1.0, 0.1133], ["Si", 0.8333, 0.3333, 0.1133], ["Si", 0.0, 0.6667, 0.1133], ["Si", 0.0, 0.1667, 0.1133], ["C", 0.1667, 0.6667, 0.1275], ["C", 0.3333, 0.0, 0.1275], ["C", 0.1667, 0.1667, 0.1275], ["C", 0.3333, 0.5, 0.1275], ["C", 0.5, 0.8333, 0.1275], ["C", 0.5, 0.3333, 0.1275], ["C", 0.6667, 0.6667, 0.1275], ["C", 0.8333, 0.0, 0.1275], ["C", 0.6667, 0.1667, 0.1275], ["C", 0.8333, 0.5, 0.1275], ["C", 0.0, 0.8333, 0.1275], ["C", 0.0, 0.3333, 0.1275], ["Si", 0.1667, 0.6667, 0.17], ["Si", 0.3333, 0.0, 0.17], ["Si", 0.1667, 0.1667, 0.17], ["Si", 0.3333, 0.5, 0.17], ["Si", 0.5, 0.8333, 0.17], ["Si", 0.5, 0.3333, 0.17], ["Si", 0.6667, 0.6667, 0.17], ["Si", 0.8333, 0.0, 0.17], ["Si", 0.6667, 0.1667, 0.17], ["Si", 0.8333, 0.5, 0.17], ["Si", 0.0, 0.8333, 0.17], ["Si", 0.0, 0.3333, 0.17], ["C", 1.0, 0.5, 0.184], ["C", 0.1667, 0.8333, 0.184], ["C", 0.0, 0.0, 0.184], ["C", 0.1667, 0.3333, 0.184], ["C", 0.3333, 0.6667, 0.184], ["C", 0.3333, 0.1667, 0.184], ["C", 0.5, 0.5, 0.184], ["C", 0.6667, 0.8333, 0.184], ["C", 0.5, 1.0, 0.184], ["C", 0.6667, 0.3333, 0.184], ["C", 0.8333, 0.6667, 0.184], ["C", 0.8333, 0.1667, 0.184], ["Si", 1.0, 0.5, 0.2267], ["Si", 0.1667, 0.8333, 0.2267], ["Si", 0.0, 0.0, 0.2267], ["Si", 0.1667, 0.3333, 0.2267], ["Si", 0.3333, 0.6667, 0.2267], ["Si", 0.3333, 0.1667, 0.2267], ["Si", 0.5, 0.5, 0.2267], ["Si", 0.6667, 0.8333, 0.2267], ["Si", 0.5, 1.0, 0.2267], ["Si", 0.6667, 0.3333, 0.2267], ["Si", 0.8333, 0.6667, 0.2267], ["Si", 0.8333, 0.1667, 0.2267], ["C", 0.1667, 0.6667, 0.2409], ["C", 0.3333, 0.0, 0.2409], ["C", 0.1667, 0.1667, 0.2409], ["C", 0.3333, 0.5, 0.2409], ["C", 0.5, 0.8333, 0.2409], ["C", 0.5, 0.3333, 0.2409], ["C", 0.6667, 0.6667, 0.2409], ["C", 0.8333, 0.0, 0.2409], ["C", 0.6667, 0.1667, 0.2409], ["C", 0.8333, 0.5, 0.2409], ["C", 0.0, 0.8333, 0.2409], ["C", 0.0, 0.3333, 0.2409], ["H", 0.1667, 0.6667, 0.2649], ["H", 0.3333, 0.0, 0.2649], ["H", 0.1667, 0.1667, 0.2649], ["H", 0.3333, 0.5, 0.2649], ["H", 0.5, 0.8333, 0.2649], ["H", 0.5, 0.3333, 0.2649], ["H", 0.6667, 0.6667, 0.2649], ["H", 0.8333, 0.0, 0.2649], ["H", 0.6667, 0.1667, 0.2649], ["H", 0.8333, 0.5, 0.2649], ["H", 0.0, 0.8333, 0.2649], ["H", 0.0, 0.3333, 0.2649], ["Be", 0.9895, 0.716, 0.8857], ["Ca", 0.6311, 0.8211, 0.8807], ["Ca", 0.8199, 0.3148, 0.6904], ["Be", 0.1993, 0.0056, 0.8775], ["Be", 0.9337, 0.5334, 0.8598], ["O", 0.5098, 0.521, 0.6541], ["Be", 0.8674, 0.0428, 0.8303], ["Be", 0.3394, 0.1469, 0.9296], ["O", 0.6697, 0.2496, 0.7946], ["Be", 0.178, 0.9289, 0.7527], ["Ca", 0.8258, 0.2967, 0.9275], ["Be", 0.0279, 0.1751, 0.9471], ["O", 0.0288, 0.8739, 0.7686], ["O", 0.0868, 0.6661, 0.867], ["Be", 0.2204, 0.7434, 0.794], ["Be", 0.151, 0.3147, 0.72], ["O", 0.8078, 0.2165, 0.8749], ["O", 0.6608, 0.9805, 0.9192], ["Be", 0.9929, 0.5467, 0.8032], ["O", 0.3579, 0.1898, 0.9634], ["O", 0.0006, 0.0144, 0.6533], ["O", 0.9343, 0.4409, 0.833], ["O", 0.8278, 0.5551, 0.8802], ["Be", 0.9031, 0.8744, 0.854], ["O", 0.2784, 0.8532, 0.7636], ["Be", 0.1802, 0.0811, 0.7213], ["O", 0.1862, 0.8314, 0.9623], ["O", 0.1466, 0.3318, 0.9629], ["Be", 0.6777, 0.0026, 0.6674], ["Be", 0.7325, 0.9772, 0.9482], ["Be", 0.9009, 0.4847, 0.747], ["Ca", 0.3759, 0.3574, 0.7808], ["O", 0.0108, 0.4781, 0.6541], ["O", 0.4849, 0.5817, 0.7575], ["Be", 0.3068, 0.6497, 0.9021], ["Be", 0.2481, 0.9171, 0.693], ["O", 0.1763, 0.5058, 0.915], ["Be", 0.6594, 0.2694, 0.7598], ["Be", 0.6322, 0.3115, 0.8216], ["O", 0.2862, 0.7932, 0.7006], ["O", 0.7113, 0.0324, 0.7038], ["Be", 0.4605, 0.6253, 0.67], ["Be", 0.1423, 0.1688, 0.6675], ["Be", 0.9216, 0.9309, 0.7736], ["Be", 0.1995, 0.5037, 0.7629], ["Be", 0.7505, 0.7823, 0.8129], ["O", 0.3848, 0.0712, 0.6967], ["O", 0.0076, 0.0297, 0.9618], ["O", 0.5488, 0.4869, 0.8708], ["O", 0.7572, 0.6902, 0.7835], ["O", 0.9981, 0.5672, 0.7209], ["O", 0.6706, 0.8203, 0.9639], ["Be", 0.1271, 0.8033, 0.8448], ["Be", 0.0985, 0.4101, 0.6675], ["O", 0.2297, 0.0117, 0.9129], ["O", 0.1506, 0.3158, 0.6515], ["O", 0.0417, 0.8729, 0.8642], ["Be", 0.84, 0.8676, 0.6652], ["Be", 0.6716, 0.6958, 0.7032], ["Be", 0.5861, 0.9992, 0.725], ["Be", 0.216, 0.2917, 0.8545], ["Be", 0.4637, 0.9533, 0.7653], ["Be", 0.9599, 0.7292, 0.7853], ["O", 0.3229, 0.4172, 0.8325], ["O", 0.8723, 0.0083, 0.7507], ["Be", 0.8553, 0.7053, 0.9322], ["O", 0.5644, 0.2024, 0.8487], ["Be", 0.5155, 0.3426, 0.9492], ["O", 0.5148, 0.6693, 0.7016], ["O", 0.3533, 0.6707, 0.6536], ["O", 0.6543, 0.3315, 0.9613], ["Be", 0.5945, 0.4523, 0.676], ["Be", 0.1367, 0.562, 0.7142], ["Be", 0.6531, 0.5549, 0.8423], ["Be", 0.1581, 0.3588, 0.9052], ["O", 0.6911, 0.8638, 0.6522], ["O", 0.5904, 0.7529, 0.8073], ["O", 0.6589, 0.361, 0.6563], ["O", 0.8121, 0.3193, 0.743], ["O", 0.3615, 0.8005, 0.9177], ["O", 0.4928, 0.8507, 0.7404], ["Be", 0.4067, 0.3169, 0.8864], ["O", 0.8905, 0.9431, 0.8091], ["Be", 0.3973, 0.1156, 0.8514], ["Be", 0.3106, 0.7927, 0.9512], ["O", 0.2963, 0.9456, 0.8524], ["Be", 0.4479, 0.6689, 0.7336], ["Be", 0.8075, 0.9684, 0.7191], ["O", 0.8425, 0.7211, 0.6527], ["Be", 0.6538, 0.6565, 0.9509], ["O", 0.5413, 0.1039, 0.7437], ["O", 0.1642, 0.3458, 0.7552], ["O", 0.1316, 0.9194, 0.7148], ["Be", 0.3454, 0.8137, 0.6676], ["Be", 0.5063, 0.8312, 0.8092], ["Be", 0.1369, 0.8772, 0.9324], ["O", 0.8128, 0.8464, 0.7007], ["O", 0.2974, 0.6465, 0.9651], ["O", 0.6984, 0.5653, 0.7036], ["O", 0.5233, 0.4998, 0.963], ["O", 0.8281, 0.1357, 0.9632], ["O", 0.3434, 0.7705, 0.8193], ["O", 0.5063, 0.9661, 0.6548], ["O", 0.5574, 0.958, 0.8558], ["O", 0.4662, 0.2856, 0.9155], ["O", 0.0031, 0.4788, 0.9625], ["Be", 0.5892, 0.441, 0.725], ["Be", 0.602, 0.6762, 0.7792], ["O", 0.8242, 0.1526, 0.8184], ["O", 0.2975, 0.1728, 0.8625], ["Be", 0.6469, 0.1223, 0.8625], ["O", 0.1015, 0.4076, 0.7013], ["O", 0.0524, 0.2716, 0.8544], ["Ca", 0.2002, 0.5405, 0.8395], ["O", 0.0115, 0.2122, 0.9133], ["Be", 0.3206, 0.7809, 0.7342], ["O", 0.639, 0.4573, 0.8157], ["Be", 0.9334, 0.1587, 0.8804], ["Be", 0.7177, 0.5185, 0.7829], ["O", 0.2008, 0.8403, 0.6553], ["O", 0.0743, 0.7306, 0.8112], ["O", 0.6123, 0.3987, 0.7568], ["Ca", 0.95, 0.7186, 0.6965], ["O", 0.3034, 0.181, 0.6535], ["O", 0.8686, 0.9976, 0.8642], ["Ca", 0.9229, 0.2197, 0.77], ["O", 0.4835, 0.338, 0.7009], ["Be", 0.155, 0.4965, 0.9501], ["O", 0.8877, 0.5538, 0.7775], ["O", 0.5566, 0.975, 0.7931], ["O", 0.8079, 0.1545, 0.6533], ["O", 0.3922, 0.6396, 0.8747], ["O", 0.1351, 0.5515, 0.7885], ["O", 0.7583, 0.725, 0.8459], ["O", 0.7071, 0.6671, 0.9165], ["Be", 0.9057, 0.2825, 0.8438], ["Be", 0.4013, 0.5014, 0.8654], ["Be", 0.69, 0.559, 0.8911], ["Be", 0.3989, 0.8852, 0.8459], ["Be", 0.5072, 0.9247, 0.9292], ["O", 0.269, 0.6125, 0.7369], ["O", 0.9992, 0.7581, 0.9188], ["O", 0.8087, 0.6708, 0.9646], ["O", 0.4714, 0.9544, 0.9623], ["Be", 0.4163, 0.1228, 0.7298], ["O", 0.2881, 0.1162, 0.749], ["Be", 0.4022, 0.2037, 0.6813], ["O", 0.2868, 0.3658, 0.8878], ["O", 0.1507, 0.1861, 0.7033], ["Be", 0.6717, 0.1159, 0.8053]]}, "definitions": "The barrier for holes is the channel's valence edge less the insulator's, and that for electrons is the insulator's conduction edge less the channel's. By our own rule, the glass's valence edge passes over one filled level for every 20 anions, which in oxides usually puts it 0.2 to 0.7 eV under the highest, and with nitrogen can put it further. Its conduction edge passes over up to as many empty levels that are spread over fewer than ten atoms.", "run_times": ["r²SCAN and HSE06 on the channel's crystal (8 atoms): 8 s on 16 vCPUs (Intel Xeon).", "melt, quench and vibrations of the glass with PET-MAD, 6 runs (146 atoms): 3,150 to 4,422 s each on 4 vCPUs (AMD EPYC).", "r²SCAN relaxation of the glass in the DFT code, 6 runs (146 atoms): 110 to 325 s each on 16 vCPUs (Intel Xeon).", "levels of the glass in the DFT code, once with HSE06 and twice with dielectric-dependent PBE0, 6 runs (146 atoms): 280 to 797 s each on 16 vCPUs (Intel Xeon).", "melt and quench of the insulator on the channel with PET-MAD, 10 runs (318 atoms): 688 to 2,479 s each on 16 vCPUs (AMD EPYC, Intel Xeon).", "r²SCAN relaxation of the stack in the DFT code, 10 runs (414 atoms): 169 to 435 s each on 16 vCPUs (Intel Xeon)."]}